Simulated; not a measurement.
{"formula": "Ti5NbSb2", "space_group": "P-4m2", "property": "plasma frequency and Fermi velocity", "method": {"name": "r²SCAN", "program": "The DFT code and BoltzTraP2 26.3.1", "known_error": "In our tests on 28 metals, its plasma frequencies missed the measured ones by 13% in the median and were mostly too high, most of all in the magnets Fe and FeSn, at 1.7 and 2.6 times the measured."}, "notes": ["BoltzTraP2 interpolated the bands from 356 irreducible k-points. The sums over the Fermi surface are at 300 K, without spin–orbit coupling. The plasma frequency is Drude's, unscreened. All electrons are taken to have one mean free path λ, which isn't calculated. Correlations that make electrons heavier are left out.", "These are the figures of the magnetic order that is given, and can change much with that order.", "The remaining notes are on the crystal's structure and ground state.", "r²SCAN can give a metal moments that are too large, or that the real one lacks, and can choose the wrong order."], "values": {"plasma_frequency_eV": 2.43, "rms_fermi_velocity_1e5_m_per_s": 2.6, "resistivity_times_mean_free_path_1e-16_ohm_m2": 23.1, "lowest_plasma_frequency_eV": 2.4, "highest_plasma_frequency_eV": 2.44, "resistivity_times_mean_free_path_along_best_axis_1e-16_ohm_m2": 22.2, "resistivity_times_mean_free_path_along_worst_axis_1e-16_ohm_m2": 23.6, "spin_polarisation_of_current_percent": 12}, "structure": {"cell": {"a": 5.242, "c": 5.225}, "sites": [["Ti", "1a", 0, 0, 0], ["Ti", "4k", 0.2476, 0.5, 0.2591], ["Nb", "1d", 0, 0, 0.5], ["Sb", "2g", 0, 0.5, 0.7568]], "relaxed_in": "r²SCAN", "starting_structure": "a calculated one from the Open Quantum Materials Database"}, "ground_state": {"method": "r²SCAN", "program": "dft", "energy_above_hull_meV_per_atom": 0, "magnetic_order": "ferromagnetic"}, "notes_on_the_results": {"notes": ["The plasma frequency is 2.44 eV in the ab plane and 2.40 along c, with a root mean square of 2.43.", "The resistivity times λ is 23.6 × 10⁻¹⁶ Ω m² in the ab plane and 22.2 along c, with a harmonic mean of 23.1.", "The mean plasma frequency is 1.81 eV for the majority spin and 1.62 eV for the minority spin, which add in squares. In these sums the two spins have 0.27 and 0.33 states per eV and atom, with root-mean-square velocities of 2.88 and 2.34 × 10⁵ m/s. With one relaxation time, the current's spin polarisation is 12%, in favour of the majority spin."]}, "run_times": {"this_property": ["r²SCAN single point with band energies, 5 runs (8 atoms, 600 k-points, spin-polarised): from 18 s (bands at 150 k-points) to 45 s (bands at 320 k-points) on 16 vCPUs (AMD EPYC), summing to 2.5 min.", "BoltzTraP2, band interpolation and Boltzmann transport, 3 runs (8 atoms, 18 bands): from 5 s (150 irreducible k-points) to 6 s (356 irreducible k-points) on 4 vCPUs (AMD EPYC), summing to 17 s.", "Together these used 40 vCPU-minutes."]}}